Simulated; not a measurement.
{"formula": "HfO2", "space_group": "Fm-3m", "property": "surface energy and band edges", "of": {"face": "(1 1 1)", "termination": "O, with Hf at 0.73 Å beneath it as cut"}, "method": {"name": "r²SCAN on a slab, with HSE06 for the band edges that are marked so", "program": "dft", "known_error": "In our tests on ten faces, ionisation energies were on average 0.4 eV off in HSE06 and 0.8 in r²SCAN, and up to 1.1 and 1.7 too low (MgO), and seven faces' affinities 0.3 and 0.4 eV off on average, and up to 0.9 and 1.2; the surface energy is untested."}, "notes": ["The cut breaks 18.1 Hf–O (2.19 Å) bonds per nm², for the two new faces together.", "The slab is bare and stoichiometric. A learned potential (PET-OMat) chose its cut and starting positions, from which r²SCAN relaxed it, with its middle held. A reconstruction may have been missed.", "The values leave out spin–orbit coupling.", "The remaining notes are on the crystal's structure and ground state.", "The gap in r²SCAN is typically 20 to 30% too narrow, by our tests."], "structure": {"cell": {"a": 5.058}, "sites": [["Hf", "4a", 0, 0, 0], ["O", "8c", 0.25, 0.25, 0.25]], "relaxed_in": "r²SCAN", "starting_structure": "a calculated one from the Materials Project", "slab": {"atoms": 21, "thickness_A": 20.4, "surface_cell": {"a": 3.58, "b": 3.58, "gamma": 120.0}}}, "values": {"surface_energy_J_per_m2": 1.1, "ionisation_energy_eV": 7.11, "electron_affinity_eV": 2.81, "ionisation_energy_hse06_eV": 7.79, "electron_affinity_hse06_eV": 2.38, "gap_at_face_eV": 4.3, "tensile_surface_stress_averaged_over_directions_N_per_m": 5.9, "outer_atoms_move_out_from_slab_middle_A": {"O": 0.01}}, "measured": ["Measured on HfO2 (phase not stated): electron affinity 2.7 eV.", "Measured on HfO2 (phase not stated): electron affinity 2.5 eV."], "ground_state": {"method": "r²SCAN", "program": "dft", "energy_above_hull_meV_per_atom": 81, "magnetic_order": "none"}, "notes_on_the_results": {"notes": ["The remaining notes are on the crystal's structure and ground state.", "The crystal lies 81 meV per atom above another structure of this formula, a measured one (COD 1528988) in space group P2_1/c."]}, "run_times": {"this_property": ["The learned potential PET-OMat, first guess at the structure, which DFT may not use (3 atoms): 10 s on 4 vCPUs (AMD EPYC).", "The learned potential PET-OMat, screening and relaxations of candidate slabs, 3 runs (at most 128 atoms): from 43 s (1 face) to 2.2 min (7 faces) on 16 vCPUs (AMD EPYC), summing to 4.5 min.", "r²SCAN relaxation in a fixed cell, 2 runs (25 k-points, cell with vacuum): 11 s (21 atoms, 2 steps) and 12 s (15 atoms, 4 steps) on 4 vCPUs (AMD EPYC).", "r²SCAN relaxation in a fixed cell, 4 runs (cell with vacuum): from 15 s (30 atoms, 15 k-points, 5 steps) to 30 s (45 atoms, 10 k-points, 7 steps) on 16 vCPUs (AMD EPYC), summing to 87 s.", "r²SCAN single point, 10 runs: from 5 s (3 atoms, 324 k-points) to 35 s (30 atoms, 18 k-points, cell with vacuum) on 4 vCPUs (AMD EPYC), summing to 2.5 min.", "r²SCAN single point, 2 runs (45 atoms, 18 k-points, cell with vacuum): 25 to 28 s each on 16 vCPUs (AMD EPYC).", "r²SCAN single point with band energies, 2 runs: 5 s (3 atoms, 6×6×6 k-mesh, bands at 1 k-point) and 22 s (21 atoms, 36 k-points, bands at 19 k-points, cell with vacuum) on 4 vCPUs (AMD EPYC).", "r²SCAN single point with band energies, 2 runs (45 atoms, 18 k-points, cell with vacuum): 41 s (bands at 31 k-points) and 44 s (bands at 28 k-points) on 16 vCPUs (AMD EPYC).", "HSE06 single point with band energies (3 atoms, 6×6×6 k-mesh, bands at 1 k-point): 8 s on 16 vCPUs (AMD EPYC).", "HSE06 single point, 3 runs (cell with vacuum): from 26 s (15 atoms, 16 k-points) to 7.3 min (30 atoms, 8 k-points) on 16 vCPUs (AMD EPYC), summing to 12 min.", "Together these used 5.7 vCPU-hours.", "These runs were for 3 cuts of its faces together."]}}